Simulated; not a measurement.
{"formula": "Cu2CdSiTe4", "space_group": "I-42m", "property": "point defect", "of": {"defect": "Cu vacancy"}, "method": {"name": "DD-RSH-CAM supercell at one k-point, with the atoms held where r²SCAN+rVV10 left them after a search in PBEsol, and corrected for its size", "program": "VASP 6.6.1, with our DFT code for the band gap and the permittivities, and pydefect 0.10.1 for the correction", "known_error": "This sort of defect wasn't checked systematically, but donors' levels deeper than 0.1 eV were 0.4 eV from measured ones on average, and anion vacancies' 0.2 eV."}, "notes": ["Charges from +1 to −1 were calculated, in a supercell of 48 atoms whose images lie 11.3 Å apart. There, at one mean-value k-point, away from Γ, VASP relaxed six defect structures with PBEsol, and then, with r²SCAN+rVV10, the best at each charge that the defect held. A relaxation stops, often at its first step in the second functional, once it is predicted to gain under 4 meV more in the first or 8 meV in the second, and that gain is counted. One that runs out of steps may have up to 50 meV left. The size correction (after Kumagai and Oba) uses a static permittivity of 12.4 to 12.6 by axis.", "A shallow level's depth isn't the hybrid's own, since the model takes its mass and permittivity from the study in r²SCAN.", "The remaining notes are on the crystal's structure and ground state.", "r²SCAN+rVV10 puts Cu's and Ag's filled d levels too high, so such a compound's gap is typically 0.6 to 1.1 eV too narrow, and can close.", "With spin–orbit coupling a gap in r²SCAN+rVV10 is usually too narrow, so it needn't be nearer the real one than the gap without."], "caution": "Some of these results are doubtful; see the notes after them.", "structure": {"cell": {"a": 6.116, "c": 11.785}, "sites": [["Cu", "4d", 0, 0.5, 0.25], ["Cd", "2a", 0, 0, 0], ["Si", "2b", 0, 0, 0.5], ["Te", "8i", 0.2299, 0.2299, 0.3652]], "relaxed_in": "r²SCAN+rVV10", "starting_structure": "a calculated one from the Materials Project"}, "values": {"host_band_gap_eV": 1.51, "stable_charges": [0, -1], "transition_levels": [{"charges": "0/-1", "above_valence_band_eV": 0.04, "below_conduction_band_eV": 1.47, "kind": "shallow acceptor"}]}, "ground_state": {"method": "r²SCAN+rVV10", "program": "our DFT code", "energy_above_hull_meV_per_atom": 8, "magnetic_order": "none"}, "notes_on_the_results": {"notes": ["VASP then ran DD-RSH-CAM on two of the defect's structures and on the perfect cell, with the atoms held. Those are the states that were stable in r²SCAN or might become so, and the hybrid hasn't tested any other charge. The valence-band top is the perfect cell's highest level, moved by r²SCAN's step from its k-point to the true top, and the gap of 1.5 eV is DD-RSH-CAM's by our DFT code. These values leave out spin–orbit coupling, which narrows the ground state's gap by 0.17 eV. DD-RSH-CAM's share of exact exchange falls from 100% at short range to 9% at long range, which is the inverse of the crystal's electronic permittivity, and is half way between at 0.4 Å. In our tests DD-RSH-CAM gives Cu₂O its measured gap, but makes those of CuCl, CuBr and CuI 0.5 to 0.8 eV too wide.", "As the Fermi level rises through the gap, the defect's charge goes from 0 to −1. (0/−1) is shallow: no deeper state of its hole was found, and a hydrogen-like model with a calculated band mass of 0.46 free-electron masses binds it by roughly 0.04 eV. No positive state was found to be stable in the gap.", "Counting from the valence-band top, the study from r²SCAN+rVV10's energies, in HSE06's gap of 1.3 eV, has (0/−1) shallow, about 0.04 eV from the valence-band top by a hydrogen-like model.", "At a charge of −1, its 4 nearest Te (at first 2.56 Å away) move about 0.15 Å inwards.", "In DD-RSH-CAM some of the charge is in a band at a charge of 0, so that state is left out.", "These further numbers aren't settled. A state at a charge of 0 isn't counted, since some of the charge is in a band. If it is counted, then by DD-RSH-CAM's own states, at 0 and −1, (0/−1) lies 0.13 eV above the valence-band top. The energy of so spread a hole depends on the cell. At its one k-point, the perfect crystal's highest filled level lies 0.15 eV below the valence-band top, and the hole gains up to 0.16 eV by exchange with itself."]}, "run_times": {"this_property": ["Our DFT code, r²SCAN DFPT permittivity and Born charges with their ground state (8 atoms, 200 k-points, further k-points of its own for the field's response): 65 s on 4 vCPUs (AMD EPYC 9R05).", "Our DFT code, RPA@r²SCAN dielectric matrix at one q-point with its ground state (8 atoms, 4 k-points, 920 empty bands, 150 eV screening cutoff): 21 s on 16 vCPUs (AMD EPYC).", "Our DFT code, DD-RSH-CAM single point (8 atoms, 75 k-points): 45 s on 16 vCPUs (AMD EPYC).", "Our DFT code, DD-RSH-CAM's screened stand-in single point with band energies (8 atoms, 75 k-points, bands at 3 k-points): 79 s on 16 vCPUs (AMD EPYC).", "Our DFT code, r²SCAN single point, 2 runs (8 atoms): 11 s (75 k-points) and 17 s (200 k-points) on 4 vCPUs (Intel Xeon).", "Our DFT code, r²SCAN single point with band energies, 3 runs (8 atoms, 5×5×5 k-mesh): from 7 s (bands at 4 k-points) to 17 s (bands at 70 k-points) on 4 vCPUs (AMD EPYC), summing to 32 s.", "Our DFT code, HSE06 single point with band energies (8 atoms, 75 k-points, bands at 3 k-points): 75 s on 16 vCPUs (Intel Xeon).", "Our DFT code, r²SCAN DFPT Γ-point phonons, permittivity and Born charges with their ground state (8 atoms, 200 k-points, further k-points of its own for the field's response): 4.3 min on 4 vCPUs (Intel Xeon 6975P-C).", "pydefect, finite-size charge corrections, 6 runs: 2 to 3 s each on 4 vCPUs, summing to 14 s.", "Its runs, timed or not, include those on the perfect crystal, and the semilocal search for the defect's structures."]}}